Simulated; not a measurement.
{"formula": "Th2Fe2In", "space_group": "Cmmm", "property": "plasma frequency and Fermi velocity", "method": {"name": "r²SCAN", "program": "The DFT code and BoltzTraP2 26.3.1", "known_error": "In our tests on 28 metals, its plasma frequencies missed the measured ones by 13% in the median and were mostly too high, most of all in the magnets Fe and FeSn, at 1.7 and 2.6 times the measured."}, "notes": ["BoltzTraP2 interpolated the bands from 574 irreducible k-points. The sums over the Fermi surface are at 300 K, without spin–orbit coupling. The plasma frequency is Drude's, unscreened. All electrons are taken to have one mean free path λ, which isn't calculated. Correlations that make electrons heavier are left out.", "These are the figures of the magnetic order that is given, and can change much with that order.", "The remaining notes are on the crystal's structure and ground state.", "r²SCAN puts the magnetic metals Cr, Fe and Co too low in energy beside many of their compounds, so one that has been made can seem unstable, most of all where that element is among its competing phases.", "r²SCAN can give a metal moments that are too large, or that the real one lacks, and can choose the wrong order."], "caution": "The crystal's structure or ground state is in some doubt; see the notes after the results.", "structure": {"cell": {"a": 4.131, "b": 14.284, "c": 3.937}, "sites": [["Th", "4i", 0, 0.1381, 0], ["Fe", "4j", 0, 0.2946, 0.5], ["In", "2c", 0.5, 0, 0.5]], "relaxed_in": "r²SCAN", "starting_structure": "a calculated one from the Open Quantum Materials Database"}, "values": {"plasma_frequency_eV": 2.45, "rms_fermi_velocity_1e5_m_per_s": 2.58, "resistivity_times_mean_free_path_1e-16_ohm_m2": 23.0, "lowest_plasma_frequency_eV": 2.09, "highest_plasma_frequency_eV": 2.97, "resistivity_times_mean_free_path_along_best_axis_1e-16_ohm_m2": 16.3, "resistivity_times_mean_free_path_along_worst_axis_1e-16_ohm_m2": 29.4}, "ground_state": {"method": "r²SCAN", "program": "dft", "energy_above_hull_meV_per_atom": 57, "magnetic_order": "antiferromagnetic"}, "notes_on_the_results": {"notes": ["The plasma frequency is 2.97 eV along a, 2.18 along c and 2.09 along b, with a root mean square of 2.45. On their own k-mesh, these sums have 0.80 states per eV and atom at the Fermi level.", "The resistivity times λ is 16.3 × 10⁻¹⁶ Ω m² along a, 28.5 along c and 29.4 along b, with a harmonic mean of 23.0.", "The remaining notes are on the crystal's structure and ground state.", "In its magnetic order, a distortion shifts atoms by up to 0.03 Å, which is averaged out in the structure that is given."]}, "run_times": {"this_property": ["r²SCAN single point with band energies, 8 runs (20 atoms, 192 k-points, spin-polarised): from 98 s (bands at 48 k-points) to 8.6 min (bands at 320 k-points) on 16 vCPUs (Intel Xeon), summing to 43 min.", "BoltzTraP2, band interpolation and Boltzmann transport, 4 runs (20 atoms, 26 bands): from 5 s (48 irreducible k-points) to 8 s (258 irreducible k-points) on 4 vCPUs (AMD EPYC), summing to 25 s.", "Together these used 11 vCPU-hours."]}}